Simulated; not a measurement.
{"material": "amorphous Mo₄₄B₂₆Zn₁₈Al₁₂", "nominal_atomic_percent": {"Al": 12.0, "B": 26.0, "Mo": 44.0, "Zn": 18.0}, "how_its_cells_were_made": "The learned potential PET-MAD-S 1.6 cooled 6 melts of about 100 atoms (starting temperature 3400 to 3600 K) at 93 to 99 K/ps, with its pressure corrected to DFT's, to 45% of their starting temperature, and then to 300 K in a few ps. VASP, in r²SCAN at one k-point, without spin, then relaxed each glass's atoms and volume at 0 K. So fast a quench leaves more disorder than a real glass has, and the composition may really crystallise or unmix.", "cell": "Number 3 of 6. One cell's values scatter about the glass's.", "atoms_in_the_cell": {"Al": 12, "B": 26, "Mo": 44, "Zn": 18}, "structure": {"method": "A learned potential's quench, relaxed in r²SCAN by VASP.", "cubic_cell_side_angstrom": 10.937, "positions_angstrom": {"Al": [[0.35, 7.15, 2.98], [5.14, 1.13, 10.77], [3.73, 7.89, 10.9], [2.92, 10.4, 0.05], [8.37, 8.17, 8.16], [10.07, 8.13, 6.01], [0.97, 4.46, 2.93], [4.02, 8.95, 5.03], [8.62, 8.13, 10.92], [0.79, 8.31, 0.49], [4.83, 10.14, 8.77], [8.13, 5.67, 9.9]], "B": [[4.17, 3.1, 9.48], [6.77, 10.93, 7.24], [4.24, 10.25, 3.21], [0.46, 0.88, 4.95], [3.03, 5.06, 2.35], [1.01, 3.91, 0.57], [9.02, 6.2, 5.3], [4.5, 7.33, 1.97], [8.48, 3.15, 10.44], [4.39, 4.62, 5.09], [4.26, 7.33, 3.62], [7.54, 1.8, 9.64], [0.91, 2.29, 8.89], [7.63, 6.87, 6.14], [0.62, 5.59, 7.99], [6.05, 3.68, 7.0], [7.89, 1.17, 7.92], [2.05, 2.75, 7.47], [5.37, 4.74, 0.85], [0.38, 10.24, 5.74], [9.48, 4.5, 5.64], [4.82, 4.02, 8.13], [10.17, 0.67, 1.56], [4.04, 5.84, 1.07], [9.3, 1.82, 7.04], [9.24, 1.22, 2.87]], "Mo": [[8.13, 3.48, 8.1], [10.25, 10.3, 3.77], [0.61, 0.95, 7.13], [5.37, 6.65, 5.42], [2.46, 0.16, 4.42], [9.76, 1.51, 9.22], [9.75, 2.34, 4.98], [1.04, 1.75, 0.1], [2.86, 5.04, 6.89], [5.62, 2.73, 1.9], [4.15, 7.73, 7.45], [0.76, 1.8, 2.94], [3.43, 3.51, 0.66], [7.61, 4.53, 1.43], [2.7, 6.06, 4.37], [9.24, 5.8, 7.51], [7.58, 10.48, 9.38], [7.84, 1.42, 0.93], [3.35, 3.24, 3.61], [7.09, 1.95, 5.95], [3.34, 1.02, 2.06], [5.68, 1.73, 8.3], [5.19, 5.34, 3.0], [6.24, 6.78, 0.74], [2.8, 8.69, 2.49], [2.09, 4.07, 9.33], [4.02, 2.72, 6.29], [7.62, 0.21, 4.12], [1.81, 5.95, 0.69], [9.91, 3.02, 1.35], [10.12, 5.77, 1.0], [6.33, 5.74, 7.83], [7.27, 4.68, 5.4], [5.89, 8.63, 3.07], [6.35, 8.84, 6.76], [10.86, 3.59, 7.25], [8.95, 10.61, 6.39], [10.45, 4.22, 9.77], [0.35, 5.76, 5.46], [6.25, 3.62, 10.15], [10.54, 7.14, 9.38], [4.39, 5.54, 9.73], [2.96, 1.3, 8.96], [8.31, 9.79, 1.99]], "Zn": [[2.55, 10.06, 6.91], [5.87, 0.12, 2.13], [8.11, 6.98, 2.64], [1.78, 9.3, 9.04], [4.79, 0.15, 6.26], [1.49, 2.93, 5.31], [9.98, 10.33, 10.83], [6.13, 9.45, 0.37], [1.04, 10.46, 1.74], [6.02, 7.93, 9.34], [1.38, 8.54, 4.75], [8.02, 8.58, 4.6], [5.1, 1.4, 4.17], [2.19, 6.75, 9.15], [10.35, 9.77, 8.46], [9.39, 4.9, 3.48], [7.69, 2.83, 3.42], [1.51, 7.54, 6.99]]}}, "density": {"method": "The volume that VASP's r²SCAN gave after the learned potential's quench.", "known_error": "Against 31 measured amorphous metals it was 3% high on average, and its root-mean-square error in a change was 9%.", "g_per_cm3": 7.62}, "resistivity": {"method": "Calculated by the Kubo–Greenwood formula, in r²SCAN without spin, by our plane-wave PAW DFT code, at 500 eV on a shifted 3×3×3 mesh. The formula's delta function is broadened to a half-width of 0.1 eV at 1/e of its height. The conductivity is averaged over the axes. The structure is VASP's relaxed one, with no thermal motion, so the temperature enters only by the Fermi function. Spin–orbit coupling, localisation beyond the cell, and a real sample's impurities, voids and surfaces are left out.", "known_error": "It narrowly missed our bar on 93 measured amorphous metals with under 40% of Mn, Fe and Co. It was about 10% low on average, and the root-mean-square error of the logarithm was 26% (32% among films), against 53% for one constant. By a split made afterwards, the 71 that are based on transition metals give 21% against 28%, with 83% of clearly different pairs in the right order, where our bar is 85%. All ten that measure over 300 µΩ cm came out at 0.4 to 0.7 of that. Only one of the 93 held nitrogen, and none was a boride or phosphide of an early transition metal.", "at_300_k_microohm_cm": 188.0, "at_other_broadenings_microohm_cm": {"0.05 eV": 195.0, "0.2 eV": 186.0, "0.4 eV": 180.0}, "notes_on_the_results": {"cautions": ["Among the checked alloys that were calculated at 100 to 200 µΩ cm, one constant did as well as this method (22%), so a small difference from another such alloy may not be real."]}}, "density_of_states": {"method": "Our sums over the same levels, in r²SCAN without spin, by our plane-wave PAW DFT code, each broadened by exp(−x²/s²) with s = 0.15 eV, and counting both spins.", "known_error": "It wasn't checked against measurements. A measured Sommerfeld coefficient is larger than the bare one, by the electrons' coupling to vibrations and spins.", "at_the_fermi_level_per_ev_and_atom": 0.47}, "run_times": ["r²SCAN ground state and Kubo–Greenwood sums in our DFT code (100 atoms): 124 s on 16 vCPUs (AMD EPYC)."]}